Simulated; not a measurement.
{"formula": "Ga2AlVO6", "space_group": "C2/c", "property": "refractive index and optical absorption", "method": {"name": "r²SCAN+U by independent particles, moved to HSE06's gap, without excitons, local fields, phonons or spin–orbit coupling", "program": "dft", "known_error": "We have no test on magnets, and in our tests on 54 other crystals with direct gaps over 1.2 eV, it missed the refractive index measured below the gap by 3% on average."}, "notes": ["In a magnet one shift for all transitions is crude, and those within an ion's own shell, which colour many such crystals, are missing.", "The onsets share the error of HSE06's gap. In our tests on seven magnetic oxides of Ti or V, HSE06's gap was 0.9 to 2.2 eV wider than the measured one.", "Coordinates of k are in the reciprocal axes of the conventional cell.", "The remaining notes are on the crystal's structure and ground state.", "In our tests on oxides, the gap in r²SCAN with a U missed measured ones by 0.5 eV on average, and was about as often too wide as too narrow.", "r²SCAN+U can choose the wrong magnetic order, or give one to a crystal that really has none."], "values": {"refractive_index_at_long_wavelengths": 1.88, "electronic_permittivity": 3.52, "refractive_index_at_589_nm": 1.91, "refractive_index_at_589_nm_by_polarisation": {"at 31° from a": 1.86, "at 23° from c": 1.92, "along b": 1.94}, "birefringence_at_long_wavelengths": 0.07, "birefringence_at_589_nm": 0.076, "abbe_number": 42, "onset_of_direct_absorption_at_1_per_μm_eV": 3.59, "onset_above_band_gap_eV": 0.24, "onset_of_direct_absorption_at_10_per_μm_eV": 5.42, "direct_absorption_at_589_nm_per_μm": 0, "efficiency_of_an_ideal_solar_cell_0.5_μm_thick_by_direct_absorption_percent": 0.6}, "structure": {"cell": {"a": 9.393, "b": 8.611, "c": 5.131, "beta": 97.61}, "sites": [["Ga", "8f", 0.1886, 0.0963, 0.2981], ["Al", "4e", 0, 0.7685, 0.25], ["V", "4e", 0, 0.4091, 0.25], ["O", "8f", 0.1057, 0.2517, 0.089], ["O", "8f", 0.1121, 0.4044, 0.6277], ["O", "8f", 0.129, 0.0879, 0.6292]], "relaxed_in": "r²SCAN+U (U = 1 eV on V)", "starting_structure": "a calculated one from the Alexandria database"}, "ground_state": {"method": "r²SCAN+U", "program": "dft", "energy_above_hull_meV_per_atom": 0, "magnetic_order": "antiferromagnetic"}, "notes_on_the_results": {"notes": ["Every transition is moved up by 1.53 eV, which makes the least direct gap 3.35 eV, as in HSE06. That is also its band gap.", "The transition across r²SCAN+U's least direct gap, at the zone-boundary point k = (1, 0, 0), is forbidden or nearly so: its Kane energy 2|p|²/m is under 0.01 eV. No transition at that point up to 3.0 eV higher has a mean Kane energy of 1 eV.", "Some polarisation reaches 1 per μm at 3.55 eV, and each has done so by 4.59 eV. But they don't all reach it at once until 5.06 eV.", "Up to 10 eV, the mean ε₂, smoothed, has a peak of 4.0 at 9.6 eV."]}, "run_times": {"this_property": ["HSE06 single point (20 atoms, 32 k-points, spin-polarised): 48 s on 16 vCPUs (AMD EPYC).", "r²SCAN+U single point with independent-particle optics, 2 runs (20 atoms, 196 k-points, spin-polarised): 60 s (1 k-point for the optics, 37 empty bands) and 14 min (60 empty bands) on 16 vCPUs (AMD EPYC).", "Together these used 4.2 vCPU-hours."]}}